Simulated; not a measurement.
{"formula": "Y2NiSi", "space_group": "P2_1/m", "property": "Bader charges", "method": {"name": "r²SCAN, with Bader's analysis of the density", "program": "our DFT code", "known_error": "In our tests on over 100 crystals, our DFT code's and VASP's mean charges of an element differed by 0.01 e in the median, and by about 0.3 e at most, in perchlorates, where our DFT code's match a calculation with all the electrons."}, "notes": ["A Bader charge is not an oxidation state: in a salt it's usually smaller, and in an alloy it also counts how the atoms share the space.", "Our own script averages the atoms' charges, and gives any maximum of the density on a bond between two like atoms of a non-metal or metalloid to those atoms.", "Electrons between the atoms, as in an electride, count as an atom's unless the density has a maximum there."], "values": {"mean_charges_e": {"Y": 1.58, "Ni": -1.48, "Si": -1.68}, "mean_basin_volumes_Å3": {"Y": 16.9, "Ni": 23.8, "Si": 28.2}}, "structure": {"cell": {"a": 5.783, "b": 4.087, "c": 7.733, "beta": 110.2}, "sites": [["Y", "2e", 0.2228, 0.25, 0.4138], ["Y", "2e", 0.2243, 0.25, 0.9452], ["Ni", "2e", 0.6052, 0.25, 0.7772], ["Si", "2e", 0.6532, 0.25, 0.2891]], "relaxed_in": "r²SCAN", "starting_structure": "a calculated one from the Alexandria database"}, "ground_state": {"method": "r²SCAN", "program": "our DFT code", "energy_above_hull_meV_per_atom": 33, "magnetic_order": "none"}, "run_times": {"this_property": ["Our DFT code, r²SCAN single point with Bader charges (8 atoms, 528 k-points): 12 s on 16 vCPUs (AMD EPYC)."]}}